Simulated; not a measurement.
{"formula": "Ba4TiSb4", "space_group": "P4_2/nmc", "property": "dielectric response", "method": {"name": "r²SCAN perturbation theory for the field, and r²SCAN+rVV10 finite displacements for the vibrations, at 0 K", "program": "dft", "known_error": "In our tests against measurements, in r²SCAN, electronic permittivities over 5, in transition metals' compounds, were typically 16% too high (12 crystals), and static ones under 20 in those compounds were 13% off (10, mostly measured at room temperature)."}, "notes": ["In our tests on crystals that have gaps under 1.5 eV and no Pb or Bi, the electronic permittivity was up to 40% off.", "The indices and the reflectance, at normal incidence, hold well below the gap and above the vibrations, and the polarisability is by Clausius and Mossotti's relation. A single permittivity is a mean over directions, and the single index and the reflectance follow from the mean electronic permittivity. The principal indices are listed lowest first, and the birefringence is their spread.", "Tensors have x along a and y in the plane of a and b, and a Born tensor is that of the atom at its site's listed position, with a row for each direction of the field.", "The listed frequencies are harmonic, at Γ and transverse, with each degenerate set given once. Stability away from Γ wasn't calculated.", "The values leave out spin–orbit coupling.", "The remaining notes are on the crystal's structure and ground state.", "Without spin–orbit coupling, a narrow gap in r²SCAN+rVV10 of a compound of Sb, Te, Hg or Tl can be too wide as well as too narrow.", "With spin–orbit coupling a gap in r²SCAN+rVV10 is usually too narrow, so it needn't be nearer the real one than the gap without."], "caution": "Some of these results are doubtful; see the notes after them.", "values": {"static_permittivity": 16.8, "electronic_permittivity": 9.09, "ionic_permittivity": 7.7, "refractive_index": 3.01, "principal_refractive_indices": [2.947, 3.048, 3.048], "birefringence": 0.1, "reflectance_below_the_gap": 0.252, "electronic_polarisability_Å3_per_formula_unit": 63.0, "static_permittivity_tensor": [[17.0, 0, 0], [0, 17.0, 0], [0, 0, 16.4]], "electronic_permittivity_tensor": [[9.29, 0, 0], [0, 9.29, 0], [0, 0, 8.69]], "born_charges_e": [{"site": "Ba", "mean": 2.61, "tensor": [[2.77, 0, 0], [0, 2.48, 0.02], [0, 0.76, 2.59]]}, {"site": "Ti", "mean": 2.23, "tensor": [[2.3, 0, 0], [0, 2.3, 0], [0, 0, 2.08]]}, {"site": "Sb", "mean": -3.17, "tensor": [[-2.18, 0, 0], [0, -4.23, -0.97], [0, -0.88, -3.11]]}], "infrared_active_frequencies_cm-1": [40, 60, 81, 90, 95, 97, 102, 108, 261, 261], "permittivity_that_each_adds": [0.01, 0.91, 0.78, 0.05, 2.59, 1.49, 1.21, 0.19, 0.11, 0.34], "other_optical_frequencies_cm-1": [28, 45, 48, 56, 60, 61, 61, 65, 67, 71, 76, 76, 82, 83, 88, 90, 92, 93, 99, 99, 100, 101, 102, 103, 154, 156, 261, 262], "highest_polar_longitudinal_frequency_cm-1": 269}, "structure": {"origin_choice": 2, "cell": {"a": 9.975, "c": 7.267}, "sites": [["Ba", "8g", 0.25, 0.0228, 0.5653], ["Ti", "2a", 0.75, 0.25, 0.75], ["Sb", "8g", 0.25, 0.5249, 0.0484]], "relaxed_in": "r²SCAN+rVV10", "starting_structure": "a calculated one from the Alexandria database"}, "ground_state": {"method": "r²SCAN+rVV10", "program": "dft", "energy_above_hull_meV_per_atom": 17, "magnetic_order": "none"}, "notes_on_the_results": {"notes": ["The least direct gap is only 0.86 eV in r²SCAN+rVV10, whose gaps are usually too narrow, so the electronic permittivity and the figures that grow with it may be too large. In our tests r²SCAN's ε∞ was 7% above measurement in GaAs, but 29% in Cu₂O, whose band edge has d states.", "Of the 7.70 that the ions add to the mean permittivity, 2.59 comes from the vibration at 95 cm⁻¹ (kinetic energy 61% Sb and 30% Ba), 1.49 from that at 97 cm⁻¹ (62% Ba and 37% Sb) and 1.21 from that at 102 cm⁻¹ (50% Sb and 49% Ba). The lowest vibration that adds 0.1 or more is at 60 cm⁻¹ (77% Ba and 22% Sb), and adds 0.91. The polar vibrations' mean frequency, weighted by what each adds and taken over inverse squares, is 89 cm⁻¹.", "The lowest optical vibration's kinetic energy is 54% Ba and 46% Sb, and the highest one's 84% Ti and 15% Sb.", "The structure's symmetry forbids piezoelectricity.", "The remaining notes are on the crystal's structure and ground state.", "Another structure of this formula, one built by analogy with a form of Ba₄TiAs₄, in space group P-43n, lies 17 meV per atom below the crystal."]}, "run_times": {"this_property": ["r²SCAN+rVV10 finite-difference Γ-point phonons with their ground state (18 atoms, 54 k-points): 3.6 min on 16 vCPUs (Intel Xeon).", "r²SCAN DFPT permittivity and Born charges with their ground state (18 atoms, 54 k-points, further k-points of its own for the field's response): 1.9 min on 16 vCPUs (Intel Xeon).", "Together these used 88 vCPU-minutes."]}}